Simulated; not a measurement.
{"material": "amorphous Er₀.₇Zn₀.₃O₁.₃₅ on Si", "family": "amorphous insulators on silicon, germanium and other cubic channels", "design": {"channel": "Si", "host": "Er", "guest": "Zn", "share": 0.3, "nitrogen": 0}, "what": "one periodic stack of amorphous Er₀.₇Zn₀.₃O₁.₃₅ and Si(001), with two interfaces", "formula": "Er36Zn15O85Si88", "method": "A stack is periodic, with two abrupt interfaces on Si(001), and has no native oxide, interlayer, hydrogen or fixed charge. The insulator has just enough extra anions to take the electrons of the faces' cut bonds. The insulator was melted and quenched between the faces by the learned potential PET-MAD, with every mass set to 25 u, under restraints that keep the channel whole, its back bonds free of anions, the anions apart and the film unpolarised. Then r²SCAN relaxed it for up to about eight steps at one k-point, with the channel's inner planes held, and lined up the two sides by the potentials at their atoms. The insulator's edges are medians over 6 cells of the glass alone, which PET-MAD quenched and r²SCAN relaxed. They are from PBE0 with 1/ε∞ of exact exchange, in one snapshot of PET-MAD's zero-point and 300 K vibrations. The channel's edges are HSE06's at r²SCAN's lattice, with the valence edge raised as spin–orbit coupling raises r²SCAN's. The code is our DFT code, but for the channel's lattice and spin–orbit shift and the glass's ε∞, which are VASP's.", "check_against_measurements": {"summary": "This method failed its check, against internal photoemission from one group on 12 channels and photoemission from seven groups on silicon. Between channels, a change in the insulator's conduction edge over the channel's valence edge was 0.68 eV off (root mean square), where 0.5 was allowed and predicting no change gives 0.70. A change of insulator was 0.69 eV off for electrons, against 0.64, and 0.87 for holes, against 0.92. Without silica, both were about twice as far off as predicting no change. Against internal photoemission, the conduction edges of insulators other than silica lay 0.5 eV too low on silicon, on average, and 0.5 eV too high on germanium. Barriers for holes were 0.7 eV too high on average, and Al₂O₃'s and HfO₂'s on silicon 0.9 to 2.3 eV too high. Nine of the alloy channels weren't compared, SiGe among them. The channel's gap, which the barrier for electrons subtracts, is unchecked, as are the density, the permittivity and the bonds.", "properties": {}}, "known_limit": "Where our DFT code holds a lanthanide's 4f shell in the core, it uses pslibrary's PAW files with an added f projector. That projector was set by agreement with VASP, so a repeat in VASP isn't wholly independent.", "caveats": ["The potential feels no long-range field, and it sets where the ions near the interface end up, and so the interface's dipole. Melting eight pairs again in r²SCAN moved their mean barriers by up to 0.7 eV, and the standard errors leave that out.", "A stack has a gap if r²SCAN gives it over 0.3 eV at its one k-point. The others are averaged in, and the mean is unsound if they are the majority.", "The learned potential treated Er as Y. DFT has Er with its 4f shell in the core, so the edges leave out any 4f levels.", "By our own rule, a cell is partly crystallised if its cations' strongest Bragg peak is over half a perfect crystal's. Glassy ones have 0.15 to 0.4 of it, and some lie between.", "The hybrid's gaps of these glasses can miss those of real films by about 2 eV either way. Silica's is 9.9 eV against a measured 8.9 (Afanas'ev and Stesmans, 2000)."], "this_stack": {"electron_barrier_ev": 1.262, "hole_barrier_ev": 2.467, "r2scan_gap_at_one_k_point_ev": 0.577}, "mean_of_all_stacks": {"electron_barrier_ev": 0.82, "hole_barrier_ev": 2.91, "percent_with_a_gap": 100.0}, "partly_crystallised": false, "strongest_bragg_peak_of_the_cations": 0.412, "mean_atom_of_the_channel_faces": {"bonds_to_insulator_anions": 2.062, "bonds_to_insulator_cations": 0.0, "bonds_along_the_face": 0.0, "share_with_under_four_bonds": 0.0}, "largest_force_left_ev_angstrom": 0.123, "quench_ps": 14.4, "structure_from_learned_potential": {"lattice_angstrom": [[10.88, 0.0, 0.0], [0.0, 10.88, 0.0], [0.0, 0.0, 31.913]], "sites_fractional": [["Si", 0.9757, 0.9695, 0.4317], ["Si", 0.2582, 0.2866, 0.4255], ["Si", 0.9314, 0.4951, 0.4497], ["Si", 0.2704, 0.7652, 0.4206], ["Si", 0.4818, 0.9796, 0.4292], ["Si", 0.773, 0.2584, 0.428], ["Si", 0.4686, 0.4878, 0.4307], ["Si", 0.7529, 0.776, 0.4257], ["Si", 0.1188, 0.3879, 0.3824], ["Si", 0.3722, 0.1314, 0.3884], ["Si", 0.1194, 0.8752, 0.385], ["Si", 0.3767, 0.6211, 0.3805], ["Si", 0.625, 0.3773, 0.3896], ["Si", 0.8857, 0.1241, 0.3855], ["Si", 0.6241, 0.8869, 0.3816], ["Si", 0.8698, 0.6188, 0.3892], ["Si", 0.0055, 0.2515, 0.3415], ["Si", 0.249, 0.0037, 0.3431], ["Si", 0.9971, 0.7436, 0.3433], ["Si", 0.2474, 0.4996, 0.3394], ["Si", 0.5022, 0.2504, 0.344], ["Si", 0.7551, 0.0071, 0.3409], ["Si", 0.5036, 0.7516, 0.3404], ["Si", 0.7464, 0.4996, 0.3435], ["Si", 0.125, 0.125, 0.2983], ["Si", 0.375, 0.375, 0.2983], ["Si", 0.125, 0.625, 0.2983], ["Si", 0.375, 0.875, 0.2983], ["Si", 0.625, 0.125, 0.2983], ["Si", 0.875, 0.375, 0.2983], ["Si", 0.625, 0.625, 0.2983], ["Si", 0.875, 0.875, 0.2983], ["Si", 0.0, 0.0, 0.2557], ["Si", 0.25, 0.25, 0.2557], ["Si", 0.0, 0.5, 0.2557], ["Si", 0.25, 0.75, 0.2557], ["Si", 0.5, 0.0, 0.2557], ["Si", 0.75, 0.25, 0.2557], ["Si", 0.5, 0.5, 0.2557], ["Si", 0.75, 0.75, 0.2557], ["Si", 0.125, 0.375, 0.2131], ["Si", 0.375, 0.125, 0.2131], ["Si", 0.125, 0.875, 0.2131], ["Si", 0.375, 0.625, 0.2131], ["Si", 0.625, 0.375, 0.2131], ["Si", 0.875, 0.125, 0.2131], ["Si", 0.625, 0.875, 0.2131], ["Si", 0.875, 0.625, 0.2131], ["Si", 0.0, 0.25, 0.1705], ["Si", 0.25, 0.0, 0.1705], ["Si", 0.0, 0.75, 0.1705], ["Si", 0.25, 0.5, 0.1705], ["Si", 0.5, 0.25, 0.1705], ["Si", 0.75, 0.0, 0.1705], ["Si", 0.5, 0.75, 0.1705], ["Si", 0.75, 0.5, 0.1705], ["Si", 0.125, 0.125, 0.1278], ["Si", 0.375, 0.375, 0.1278], ["Si", 0.125, 0.625, 0.1278], ["Si", 0.375, 0.875, 0.1278], ["Si", 0.625, 0.125, 0.1278], ["Si", 0.875, 0.375, 0.1278], ["Si", 0.625, 0.625, 0.1278], ["Si", 0.875, 0.875, 0.1278], ["Si", 0.9999, 0.9998, 0.0866], ["Si", 0.2553, 0.2465, 0.0851], ["Si", 0.0007, 0.5015, 0.084], ["Si", 0.2503, 0.7493, 0.0831], ["Si", 0.4995, 0.0025, 0.084], ["Si", 0.7473, 0.2539, 0.0846], ["Si", 0.4945, 0.5069, 0.0844], ["Si", 0.7516, 0.7518, 0.0857], ["Si", 0.136, 0.3787, 0.044], ["Si", 0.3777, 0.1241, 0.0389], ["Si", 0.1223, 0.8776, 0.0429], ["Si", 0.3761, 0.6323, 0.0368], ["Si", 0.6221, 0.3837, 0.0428], ["Si", 0.8802, 0.1292, 0.0447], ["Si", 0.6328, 0.8829, 0.0432], ["Si", 0.8765, 0.631, 0.0417], ["Si", 0.0277, 0.2348, 0.0047], ["Si", 0.2247, 0.0167, 0.9985], ["Si", 0.9815, 0.7748, 0.9984], ["Si", 0.2719, 0.4768, 0.9956], ["Si", 0.4874, 0.2736, 0.9982], ["Si", 0.7766, 0.9912, 0.0008], ["Si", 0.5293, 0.7491, 0.9982], ["Si", 0.7279, 0.5313, 0.0008], ["Zn", 0.4386, 0.004, 0.8305], ["Er", 0.0906, 0.8894, 0.8078], ["O", 0.492, 0.295, 0.6452], ["Zn", 0.9109, 0.7728, 0.6455], ["O", 0.7089, 0.2505, 0.5476], ["O", 0.7618, 0.0355, 0.6282], ["Er", 0.1396, 0.3974, 0.7166], ["Er", 0.546, 0.0784, 0.6523], ["O", 0.7387, 0.4314, 0.8099], ["O", 0.7559, 0.9968, 0.8663], ["O", 0.4219, 0.7727, 0.7357], ["O", 0.7629, 0.5546, 0.5654], ["O", 0.0293, 0.0009, 0.4784], ["Zn", 0.6512, 0.5387, 0.7678], ["Er", 0.1009, 0.5443, 0.8028], ["O", 0.4922, 0.5321, 0.8001], ["Er", 0.3445, 0.4743, 0.528], ["Zn", 0.4122, 0.4166, 0.7597], ["O", 0.566, 0.225, 0.9588], ["O", 0.8746, 0.881, 0.9856], ["O", 0.2024, 0.5133, 0.9525], ["Er", 0.8848, 0.6964, 0.744], ["Er", 0.1176, 0.6463, 0.5938], ["O", 0.0284, 0.0886, 0.8071], ["O", 0.1301, 0.1334, 0.9889], ["O", 0.5896, 0.3769, 0.7381], ["O", 0.2436, 0.4121, 0.7805], ["O", 0.0708, 0.5928, 0.7302], ["O", 0.448, 0.2523, 0.8009], ["O", 0.9632, 0.3117, 0.5802], ["O", 0.3519, 0.6689, 0.5431], ["O", 0.9711, 0.2956, 0.9632], ["O", 0.9189, 0.6245, 0.8057], ["O", 0.7821, 0.1674, 0.7837], ["Er", 0.1826, 0.6866, 0.9074], ["O", 0.1787, 0.2419, 0.8707], ["Er", 0.3707, 0.4776, 0.6421], ["O", 0.0083, 0.7286, 0.5348], ["O", 0.8458, 0.5561, 0.4864], ["O", 0.2477, 0.9566, 0.9536], ["Er", 0.7813, 0.7119, 0.5258], ["O", 0.3461, 0.2495, 0.5531], ["Er", 0.4694, 0.7558, 0.496], ["O", 0.8737, 0.3511, 0.4531], ["Zn", 0.91, 0.0516, 0.7588], ["O", 0.6329, 0.5165, 0.885], ["O", 0.2711, 0.6685, 0.6394], ["Zn", 0.151, 0.1194, 0.5019], ["Er", 0.4043, 0.704, 0.8094], ["O", 0.8657, 0.8679, 0.4431], ["O", 0.8957, 0.3506, 0.884], ["O", 0.0299, 0.8482, 0.6106], ["O", 0.0181, 0.356, 0.7812], ["O", 0.3634, 0.3841, 0.4455], ["Er", 0.1803, 0.9648, 0.6371], ["O", 0.3591, 0.6635, 0.8771], ["O", 0.1881, 0.189, 0.7278], ["Er", 0.5308, 0.2781, 0.5783], ["Er", 0.8411, 0.3488, 0.7537], ["Er", 0.829, 0.5474, 0.8614], ["O", 0.8007, 0.8176, 0.6877], ["O", 0.2225, 0.3439, 0.6546], ["Er", 0.8635, 0.2209, 0.6315], ["O", 0.9688, 0.6079, 0.6373], ["O", 0.3785, 0.3728, 0.9849], ["Er", 0.4335, 0.756, 0.601], ["Er", 0.5967, 0.7426, 0.6979], ["O", 0.1892, 0.2353, 0.4655], ["Er", 0.7743, 0.293, 0.9369], ["Er", 0.2423, 0.692, 0.7112], ["Zn", 0.6456, 0.5314, 0.6076], ["O", 0.9828, 0.0726, 0.9], ["O", 0.506, 0.8132, 0.9536], ["Er", 0.1909, 0.0469, 0.8945], ["O", 0.2021, 0.47, 0.5763], ["Er", 0.3509, 0.9643, 0.7423], ["O", 0.6715, 0.7458, 0.4676], ["Er", 0.7065, 0.862, 0.8157], ["Er", 0.568, 0.3769, 0.8425], ["Er", 0.8954, 0.8975, 0.9081], ["Zn", 0.8752, 0.4863, 0.6657], ["Er", 0.5882, 0.0686, 0.9079], ["O", 0.5466, 0.8767, 0.6481], ["O", 0.5917, 0.7875, 0.5548], ["O", 0.3024, 0.8969, 0.5855], ["O", 0.6794, 0.7181, 0.7636], ["Zn", 0.0972, 0.6576, 0.4909], ["O", 0.7446, 0.0485, 0.9553], ["O", 0.2038, 0.8933, 0.7014], ["O", 0.243, 0.7162, 0.4676], ["O", 0.3853, 0.8601, 0.434], ["Zn", 0.3143, 0.2076, 0.6809], ["O", 0.8029, 0.9252, 0.5426], ["Er", 0.5868, 0.1687, 0.758], ["O", 0.3305, 0.5058, 0.7087], ["O", 0.5435, 0.9834, 0.7829], ["Zn", 0.0311, 0.1375, 0.7014], ["O", 0.4849, 0.4707, 0.5769], ["O", 0.6937, 0.1643, 0.6944], ["O", 0.052, 0.1282, 0.6404], ["O", 0.208, 0.7247, 0.7895], ["O", 0.6246, 0.6343, 0.9861], ["O", 0.7111, 0.1708, 0.4621], ["O", 0.4858, 0.5576, 0.4756], ["O", 0.3286, 0.1016, 0.6325], ["Zn", 0.6712, 0.9181, 0.5925], ["O", 0.0262, 0.7418, 0.9518], ["Zn", 0.6291, 0.3459, 0.6814], ["Er", 0.8398, 0.3936, 0.5353], ["O", 0.8982, 0.8789, 0.7811], ["Er", 0.5585, 0.695, 0.899], ["O", 0.0682, 0.4984, 0.4702], ["O", 0.9488, 0.3261, 0.69], ["O", 0.0998, 0.8586, 0.8745], ["O", 0.7921, 0.5306, 0.7189], ["O", 0.4035, 0.0559, 0.8846], ["Er", 0.0833, 0.3739, 0.9083], ["Er", 0.0016, 0.9282, 0.5473], ["Er", 0.1968, 0.221, 0.8005], ["O", 0.5308, 0.8198, 0.846], ["Zn", 0.355, 0.0632, 0.5711], ["O", 0.4435, 0.1104, 0.711], ["O", 0.0742, 0.5491, 0.8737], ["O", 0.5469, 0.0654, 0.5759], ["O", 0.6717, 0.2296, 0.8801], ["O", 0.7703, 0.7453, 0.8778], ["O", 0.1367, 0.0798, 0.5578], ["Er", 0.6724, 0.0669, 0.5166], ["O", 0.7849, 0.4761, 0.959], ["O", 0.5223, 0.9823, 0.4785], ["Zn", 0.8195, 0.006, 0.6871], ["Er", 0.8728, 0.1639, 0.8487], ["Er", 0.159, 0.2668, 0.5939], ["O", 0.5424, 0.6125, 0.6481], ["O", 0.268, 0.0023, 0.8046], ["O", 0.7395, 0.3916, 0.6363]]}, "structure_after_r2scan": {"lattice_angstrom": [[10.88, 0.0, 0.0], [0.0, 10.88, 0.0], [0.0, 0.0, 31.913]], "sites_fractional": [["Si", 0.9764, 0.9653, 0.4332], ["Si", 0.2629, 0.2774, 0.4267], ["Si", 0.9236, 0.5006, 0.4487], ["Si", 0.2728, 0.7636, 0.4238], ["Si", 0.4841, 0.9768, 0.4297], ["Si", 0.7758, 0.2548, 0.4286], ["Si", 0.4682, 0.4829, 0.432], ["Si", 0.7506, 0.7745, 0.427], ["Si", 0.1348, 0.3701, 0.3784], ["Si", 0.3738, 0.1264, 0.387], ["Si", 0.1213, 0.8721, 0.387], ["Si", 0.378, 0.6207, 0.3828], ["Si", 0.6235, 0.3725, 0.3912], ["Si", 0.8832, 0.1176, 0.3867], ["Si", 0.6231, 0.8841, 0.3818], ["Si", 0.8627, 0.6197, 0.3881], ["Si", 0.9984, 0.2463, 0.3418], ["Si", 0.2469, 0.0003, 0.3433], ["Si", 0.9968, 0.7436, 0.344], ["Si", 0.2509, 0.5043, 0.3395], ["Si", 0.502, 0.2503, 0.3438], ["Si", 0.7541, 0.0045, 0.3409], ["Si", 0.502, 0.7498, 0.3408], ["Si", 0.7427, 0.4961, 0.3435], ["Si", 0.125, 0.125, 0.2983], ["Si", 0.375, 0.375, 0.2983], ["Si", 0.125, 0.625, 0.2983], ["Si", 0.375, 0.875, 0.2983], ["Si", 0.625, 0.125, 0.2983], ["Si", 0.875, 0.375, 0.2983], ["Si", 0.625, 0.625, 0.2983], ["Si", 0.875, 0.875, 0.2983], ["Si", 0.0, 0.0, 0.2557], ["Si", 0.25, 0.25, 0.2557], ["Si", 0.0, 0.5, 0.2557], ["Si", 0.25, 0.75, 0.2557], ["Si", 0.5, 0.0, 0.2557], ["Si", 0.75, 0.25, 0.2557], ["Si", 0.5, 0.5, 0.2557], ["Si", 0.75, 0.75, 0.2557], ["Si", 0.125, 0.375, 0.2131], ["Si", 0.375, 0.125, 0.2131], ["Si", 0.125, 0.875, 0.2131], ["Si", 0.375, 0.625, 0.2131], ["Si", 0.625, 0.375, 0.2131], ["Si", 0.875, 0.125, 0.2131], ["Si", 0.625, 0.875, 0.2131], ["Si", 0.875, 0.625, 0.2131], ["Si", 0.0, 0.25, 0.1705], ["Si", 0.25, 0.0, 0.1705], ["Si", 0.0, 0.75, 0.1705], ["Si", 0.25, 0.5, 0.1705], ["Si", 0.5, 0.25, 0.1705], ["Si", 0.75, 0.0, 0.1705], ["Si", 0.5, 0.75, 0.1705], ["Si", 0.75, 0.5, 0.1705], ["Si", 0.125, 0.125, 0.1278], ["Si", 0.375, 0.375, 0.1278], ["Si", 0.125, 0.625, 0.1278], ["Si", 0.375, 0.875, 0.1278], ["Si", 0.625, 0.125, 0.1278], ["Si", 0.875, 0.375, 0.1278], ["Si", 0.625, 0.625, 0.1278], ["Si", 0.875, 0.875, 0.1278], ["Si", 0.001, 0.9985, 0.0867], ["Si", 0.2538, 0.2472, 0.0846], ["Si", 0.9994, 0.5027, 0.0837], ["Si", 0.2499, 0.7491, 0.0824], ["Si", 0.4998, 0.0018, 0.0833], ["Si", 0.747, 0.2531, 0.0845], ["Si", 0.4947, 0.5053, 0.0835], ["Si", 0.7514, 0.7518, 0.085], ["Si", 0.1306, 0.3776, 0.0433], ["Si", 0.3772, 0.1247, 0.0383], ["Si", 0.122, 0.878, 0.0415], ["Si", 0.3736, 0.6293, 0.0352], ["Si", 0.6211, 0.38, 0.0417], ["Si", 0.879, 0.126, 0.0451], ["Si", 0.6321, 0.8809, 0.0414], ["Si", 0.8745, 0.6301, 0.0402], ["Si", 0.0223, 0.232, 0.0044], ["Si", 0.2234, 0.0203, 0.9978], ["Si", 0.98, 0.7755, 0.9975], ["Si", 0.2662, 0.4711, 0.9943], ["Si", 0.4845, 0.2726, 0.9964], ["Si", 0.7778, 0.9916, 0.9997], ["Si", 0.53, 0.7429, 0.9968], ["Si", 0.7272, 0.5251, 0.9994], ["Zn", 0.4275, 0.0614, 0.8263], ["Er", 0.0886, 0.8738, 0.8069], ["O", 0.4903, 0.2775, 0.6463], ["Zn", 0.9077, 0.7574, 0.6462], ["O", 0.681, 0.2526, 0.5488], ["O", 0.7511, 0.0301, 0.6257], ["Er", 0.1358, 0.3821, 0.7164], ["Er", 0.5354, 0.0647, 0.6524], ["O", 0.7397, 0.4167, 0.809], ["O", 0.7491, 0.975, 0.8685], ["O", 0.4216, 0.7546, 0.737], ["O", 0.7544, 0.5517, 0.5673], ["O", 0.0275, 0.9948, 0.4805], ["Zn", 0.646, 0.5212, 0.7671], ["Er", 0.1017, 0.5269, 0.8014], ["O", 0.4882, 0.5107, 0.8012], ["Er", 0.3353, 0.4704, 0.532], ["Zn", 0.4075, 0.3932, 0.7626], ["O", 0.5578, 0.2248, 0.9554], ["O", 0.8735, 0.8809, 0.9818], ["O", 0.1946, 0.5009, 0.9504], ["Er", 0.8822, 0.6761, 0.7442], ["Er", 0.1241, 0.6481, 0.596], ["O", 0.0111, 0.0687, 0.8068], ["O", 0.1293, 0.1365, 0.9883], ["O", 0.5863, 0.3546, 0.7385], ["O", 0.2372, 0.3848, 0.7805], ["O", 0.0719, 0.5753, 0.7304], ["O", 0.4625, 0.2289, 0.8038], ["O", 0.95, 0.2885, 0.5773], ["O", 0.3555, 0.6642, 0.5455], ["O", 0.9624, 0.2838, 0.9616], ["O", 0.92, 0.5974, 0.8029], ["O", 0.7763, 0.1531, 0.7833], ["Er", 0.1697, 0.6626, 0.9055], ["O", 0.1683, 0.222, 0.8685], ["Er", 0.3791, 0.4609, 0.6498], ["O", 0.0044, 0.7306, 0.5351], ["O", 0.8493, 0.5442, 0.4907], ["O", 0.2473, 0.9638, 0.9523], ["Er", 0.7814, 0.7072, 0.5279], ["O", 0.3239, 0.2742, 0.5529], ["Er", 0.4698, 0.7426, 0.4987], ["O", 0.8805, 0.3551, 0.4456], ["Zn", 0.8992, 0.0305, 0.7592], ["O", 0.638, 0.5015, 0.8843], ["O", 0.2754, 0.6378, 0.6418], ["Zn", 0.1558, 0.1095, 0.5024], ["Er", 0.4076, 0.6847, 0.81], ["O", 0.8653, 0.8642, 0.4427], ["O", 0.8906, 0.3292, 0.8828], ["O", 0.024, 0.8429, 0.6123], ["O", 0.0143, 0.3413, 0.7795], ["O", 0.3632, 0.3776, 0.4455], ["Er", 0.1702, 0.9553, 0.6423], ["O", 0.3491, 0.6434, 0.8769], ["O", 0.174, 0.1767, 0.7256], ["Er", 0.5024, 0.2648, 0.5791], ["Er", 0.8373, 0.3337, 0.7547], ["Er", 0.8344, 0.5287, 0.8602], ["O", 0.7954, 0.8044, 0.6875], ["O", 0.2203, 0.3359, 0.6524], ["Er", 0.859, 0.2073, 0.6313], ["O", 0.9731, 0.5966, 0.6373], ["O", 0.3765, 0.3725, 0.9826], ["Er", 0.4324, 0.732, 0.6047], ["Er", 0.5951, 0.7347, 0.6995], ["O", 0.1849, 0.2246, 0.4642], ["Er", 0.7665, 0.2829, 0.9369], ["Er", 0.2422, 0.6756, 0.7135], ["Zn", 0.6395, 0.5149, 0.6098], ["O", 0.9837, 0.0519, 0.897], ["O", 0.5059, 0.804, 0.9513], ["Er", 0.1932, 0.0297, 0.8918], ["O", 0.1681, 0.4743, 0.5675], ["Er", 0.3523, 0.9443, 0.7459], ["O", 0.6748, 0.7382, 0.4694], ["Er", 0.7151, 0.8302, 0.821], ["Er", 0.5789, 0.3609, 0.8425], ["Er", 0.9075, 0.8749, 0.9065], ["Zn", 0.8763, 0.4744, 0.6659], ["Er", 0.5861, 0.0554, 0.9087], ["O", 0.544, 0.8639, 0.6475], ["O", 0.5893, 0.7752, 0.556], ["O", 0.2829, 0.8595, 0.5956], ["O", 0.6809, 0.6992, 0.7626], ["Zn", 0.0952, 0.6543, 0.4923], ["O", 0.7396, 0.0612, 0.9568], ["O", 0.2058, 0.8742, 0.7028], ["O", 0.247, 0.7149, 0.4711], ["O", 0.3895, 0.8575, 0.4372], ["Zn", 0.3031, 0.1897, 0.6812], ["O", 0.7999, 0.9217, 0.5425], ["Er", 0.5874, 0.146, 0.7568], ["O", 0.326, 0.4886, 0.7129], ["O", 0.5287, 0.9695, 0.7839], ["Zn", 0.0153, 0.1268, 0.7004], ["O", 0.4736, 0.4636, 0.5828], ["O", 0.6845, 0.1414, 0.6941], ["O", 0.0455, 0.1194, 0.6382], ["O", 0.2083, 0.709, 0.7892], ["O", 0.6224, 0.6262, 0.9829], ["O", 0.7311, 0.1751, 0.468], ["O", 0.4835, 0.5506, 0.4774], ["O", 0.3236, 0.0857, 0.6325], ["Zn", 0.6631, 0.9045, 0.5932], ["O", 0.0282, 0.7384, 0.951], ["Zn", 0.6318, 0.3249, 0.6819], ["Er", 0.8212, 0.3871, 0.5397], ["O", 0.898, 0.8559, 0.7806], ["Er", 0.5363, 0.6632, 0.9014], ["O", 0.0687, 0.5168, 0.4572], ["O", 0.9439, 0.3085, 0.6901], ["O", 0.1007, 0.8398, 0.8726], ["O", 0.7939, 0.5101, 0.7193], ["O", 0.404, 0.042, 0.8836], ["Er", 0.0743, 0.351, 0.907], ["Er", 0.9979, 0.9238, 0.5499], ["Er", 0.1642, 0.2022, 0.7989], ["O", 0.5479, 0.7666, 0.8465], ["Zn", 0.3415, 0.0185, 0.5751], ["O", 0.4354, 0.0894, 0.7112], ["O", 0.066, 0.5259, 0.8718], ["O", 0.5239, 0.055, 0.5741], ["O", 0.671, 0.2115, 0.8792], ["O", 0.8066, 0.7282, 0.8721], ["O", 0.1562, 0.0631, 0.5579], ["Er", 0.669, 0.0683, 0.5195], ["O", 0.7836, 0.4657, 0.9581], ["O", 0.5297, 0.9916, 0.4778], ["Zn", 0.8104, 0.9921, 0.6854], ["Er", 0.8607, 0.14, 0.8509], ["Er", 0.1508, 0.2662, 0.5921], ["O", 0.5429, 0.6011, 0.6525], ["O", 0.2535, 0.0017, 0.8034], ["O", 0.7413, 0.3778, 0.6366]]}, "definitions": "The barrier for holes is the channel's valence edge less the insulator's, and that for electrons is the insulator's conduction edge less the channel's. By our own rule, the glass's valence edge passes over one filled level for every 20 anions, which in oxides usually puts it 0.2 to 0.7 eV under the highest, and with nitrogen can put it further. Its conduction edge passes over up to as many empty levels that are spread over fewer than ten atoms.", "run_times": ["r²SCAN and HSE06 on the channel's crystal in our DFT code (8 atoms): 26 s on 16 vCPUs (Intel Xeon).", "melt, quench and vibrations of the glass with PET-MAD, 6 runs (108 atoms): 1,760 to 2,204 s each on 4 vCPUs (AMD EPYC).", "r²SCAN relaxation of the glass in our DFT code, 6 runs (108 atoms): 135 to 1,040 s each on 16 vCPUs (AMD EPYC, Intel Xeon).", "levels of the glass in our DFT code, once with HSE06 and twice with dielectric-dependent PBE0, 6 runs (108 atoms): 291 to 541 s each on 16 vCPUs (AMD EPYC, Intel Xeon).", "melt and quench of the insulator on the channel with PET-MAD, 10 runs (224 atoms): 713 to 1,513 s each on 16 vCPUs (AMD EPYC, Intel Xeon).", "r²SCAN relaxation of the stack in our DFT code, 10 runs (224 atoms): 163 to 412 s each on 16 vCPUs (AMD EPYC, Intel Xeon)."]}